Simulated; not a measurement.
{"formula": "Zr2MoPd", "space_group": "P4/mmm", "property": "optical response and colour of a metal", "method": {"name": "r²SCAN", "program": "dft", "known_error": "In our tests on 21 metals, its reflectance near 633 nm missed the measured one by 4 percentage points in the median, but by 19 to 28 in copper, TiN and AuAl₂, and in an earlier test by 38 in VN."}, "notes": ["The spectrum is that of independent particles, without local fields or spin–orbit coupling. The free electrons' damping isn't calculated, but taken as 0.1 eV. The transitions between bands are smeared by 0.1 eV, and their lifetimes, which would smooth peaks and dips, are left out.", "A reflectance is a flat surface's at normal incidence, and the colour is that of its mirror reflection in daylight. They and ε are means over polarisations. The film is free-standing and has that mean ε, and the sunlight is AM1.5G. The sphere is far smaller than the wavelength, and a value for a range is a mean over photon energy. The dip is the lowest clear local minimum from 390 to 750 nm, and its place is only rough.", "The lowest plasmon is taken as the first energy at which ε₁ rises through zero with an ε₂ under 2, or under 5 if that zero is sharp. The strongest peak of energy loss can lie far higher. Over 8 eV ε₁ often grazes zero, so the plasmon can be many eV wide, and another zero could have counted. Its energy hasn't been tested against measurement."], "structure": {"cell": {"a": 4.67, "c": 3.375}, "sites": [["Zr", "2e", 0, 0.5, 0.5], ["Mo", "1a", 0, 0, 0], ["Pd", "1c", 0.5, 0.5, 0]], "relaxed_in": "r²SCAN", "starting_structure": "a calculated one from the Alexandria database"}, "values": {"unscreened_plasma_energy_of_free_electrons_eV": 5.17, "least_unscreened_plasma_energy_over_polarisations_eV": 4.81, "polarisation_of_plasmon_and_onset": "along c", "lowest_plasmon_eV": 11.55, "interband_onset_eV": null, "reflectance_percent": {"450 nm": 59, "550 nm": 59, "633 nm": 56, "650 nm": 57}, "permittivity_at_633_nm": {"ε1": 2.4, "ε2": 25}, "dip_in_reflectance": {"wavelength_nm": 620, "reflectance_percent": 56}, "interband_ε2": {"0.5 eV": 70, "0.75 eV": 56, "1 eV": 38, "1.25 eV": 30, "1.5 eV": 27, "2 eV": 25, "3 eV": 17, "5 eV": 10}, "colour_CIELAB": {"L*": 81, "a*": -3, "b*": 0, "C*": 3}, "sunlight_absorbed_by_an_opaque_piece_percent": 37, "daylight_through_a_10_nm_film_percent": 15, "width_of_hyperbolic_range_eV": 0.0, "absorption_of_a_small_sphere_in_water_um2_per_um3": {"400 to 700 nm": 12, "700 to 1350 nm": 4.7}, "mean_interband_ε2_from_800_to_2500_nm": 42}, "ground_state": {"method": "r²SCAN", "program": "dft", "energy_above_hull_meV_per_atom": 66, "magnetic_order": "none"}, "notes_on_the_results": {"notes": ["The free electrons' plasma energy is 5.17 eV (4.8 across c and 5.8 along c). The plasmon is given for light polarised along c, where the crystal conducts best. That polarisation's ε₁ first rises through zero at 2.06 eV, but with an ε₂ of 21 that is too damped to count as a plasmon. The lowest zero that is sharp, or has little loss, is the plasmon at 11.55 eV.", "For light polarised along c, the ε₂ of the transitions between bands is already over 1 at 0.3 eV, the lowest energy that is looked at, so no onset is given. A clear window, in which it stays under 1 just above the plasmon, is looked for only where the plasmon lies under 5 eV.", "At 633 nm, by axis, ε is 4.7 + 28i across c and −2.3 + 20i along c.", "The absorption of a small sphere of it in water has no strong, clear peak between 0.5 and 5 eV, but rises to 52 μm² per μm³ by 5 eV. The sphere's plasmon needs ε₁ near −3.5 and a small ε₂.", "From 1.50 eV to 2.06 eV, ε₁ is negative for one polarisation and positive for another, and that is the widest of several such stretches. But to count as hyperbolic it has to be larger in size than ε₂ in both, and no such range is 0.05 eV wide. Within that stretch it comes nearest at 1.76 eV, where ε is 4.3 + 27i across c and −6.9 + 25i along c.", "The remaining notes are on the crystal's structure and ground state.", "The crystal lies 66 meV per atom above another structure of this formula, one from OQMD in space group P4/mmm too but with its atoms arranged differently."]}, "run_times": {"this_property": ["r²SCAN single point with independent-particle optics (4 atoms, 784 k-points, 392-point k-mesh for the optics, 73 bands, k·p interpolation between the k-points): 44 s on 4 vCPUs (Intel Xeon)."]}}